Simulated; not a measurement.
{"formula": "YCuW2O8", "space_group": "P2/c", "property": "Bader charges", "method": {"name": "r²SCAN, with Bader's analysis of the density", "program": "our DFT code", "known_error": "In our tests on over 100 crystals, our DFT code's and VASP's mean charges of an element differed by 0.01 e in the median, and by about 0.3 e at most, in perchlorates, where our DFT code's match a calculation with all the electrons."}, "notes": ["Sites are numbered by element in the order of the structure's list, and are given only where an element's atoms differ by 0.05 e or more.", "A Bader charge is not an oxidation state: in a salt it's usually smaller, and in an alloy it also counts how the atoms share the space.", "Our own script averages the atoms' charges, and gives any maximum of the density on a bond between two like atoms of a non-metal or metalloid to those atoms.", "The values leave out spin–orbit coupling.", "The remaining notes are on the crystal's structure and ground state.", "r²SCAN binds monovalent Cu in oxides too weakly against divalent Cu and the metal, by about 0.1 eV for each Cu atom in our test against measurement. So it makes Cu₂O unstable against CuO and Cu, though the real one is stable.", "r²SCAN puts Cu's and Ag's filled d levels too high, so such a compound's gap is typically 0.8 to 1.5 eV too narrow, and can close."], "structure": {"cell": {"a": 4.982, "b": 5.895, "c": 10.889, "beta": 113.73}, "sites": [["Y", "2e", 0, 0.1869, 0.25], ["Cu", "2f", 0.5, 0.7762, 0.25], ["W", "4g", 0.235, 0.323, 0.9833], ["O", "4g", 0.1502, 0.4164, 0.6138], ["O", "4g", 0.2122, 0.1317, 0.1064], ["O", "4g", 0.2734, 0.1358, 0.8612], ["O", "4g", 0.3498, 0.3869, 0.4067]], "relaxed_in": "r²SCAN", "starting_structure": "a measured one from the Crystallography Open Database"}, "values": {"mean_charges_e": {"Y": 2.33, "Cu": 0.95, "W": 3.05, "O": -1.17}, "charges_of_unlike_sites_e": {"O1": -1.18, "O2": -1.13, "O3": -1.13, "O4": -1.26}, "mean_basin_volumes_Å3": {"Y": 12.4, "Cu": 11.3, "W": 9.1, "O": 13.1}}, "ground_state": {"method": "r²SCAN", "program": "our DFT code", "energy_above_hull_meV_per_atom": 16, "magnetic_order": "none"}, "run_times": {"this_property": ["Our DFT code, r²SCAN single point with Bader charges (24 atoms, 140 k-points): 12 s on 16 vCPUs (AMD EPYC)."]}}